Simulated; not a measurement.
{"material": "amorphous Ba₀.₆Al₀.₄O₁.₂ on InGaAs₂", "family": "amorphous insulators on silicon, germanium and other cubic channels", "design": {"channel": "InGaAs2", "host": "Ba", "guest": "Al", "share": 0.4, "nitrogen": 0}, "what": "one periodic stack of amorphous Ba₀.₆Al₀.₄O₁.₂ and InGaAs₂(001), with two interfaces", "formula": "Al26Ba39Ga24In24As40O90", "method": "A stack is periodic, with two abrupt interfaces on InGaAs₂(001), and has no native oxide, interlayer, hydrogen or fixed charge. Both of the channel's faces end in Ga and In. The insulator has just enough extra anions to take the electrons of the faces' cut bonds. The channel is an unstrained, ordered cell of eight atoms, and not a random alloy. The insulator was melted and quenched between the faces by the learned potential PET-MAD, with every mass set to 25 u, under restraints that keep the channel whole, its back bonds free of anions, the anions apart and the film unpolarised. Then r²SCAN relaxed it for up to about eight steps at one k-point, with the channel's inner planes held, and lined up the two sides by the potentials at their atoms. The insulator's edges are medians over 6 cells of the glass alone, which PET-MAD quenched and r²SCAN relaxed. They are from PBE0 with 1/ε∞ of exact exchange, in one snapshot of PET-MAD's zero-point and 300 K vibrations. The channel's edges are HSE06's at r²SCAN's lattice, with the valence edge raised as spin–orbit coupling raises r²SCAN's. The code is our DFT code, but for the channel's lattice and spin–orbit shift and the glass's ε∞, which are VASP's.", "check_against_measurements": {"summary": "This method failed its check, against internal photoemission from one group on 12 channels and photoemission from seven groups on silicon. Between channels, a change in the insulator's conduction edge over the channel's valence edge was 0.68 eV off (root mean square), where 0.5 was allowed and predicting no change gives 0.70. A change of insulator was 0.69 eV off for electrons, against 0.64, and 0.87 for holes, against 0.92. Without silica, both were about twice as far off as predicting no change. Against internal photoemission, the conduction edges of insulators other than silica lay 0.5 eV too low on silicon, on average, and 0.5 eV too high on germanium. Barriers for holes were 0.7 eV too high on average, and Al₂O₃'s and HfO₂'s on silicon 0.9 to 2.3 eV too high. Nine of the alloy channels weren't compared, SiGe among them. The channel's gap, which the barrier for electrons subtracts, is unchecked, as are the density, the permittivity and the bonds.", "properties": {}}, "caveats": ["The potential feels no long-range field, and it sets where the ions near the interface end up, and so the interface's dipole. Melting eight pairs again in r²SCAN moved their mean barriers by up to 0.7 eV, and the standard errors leave that out.", "A stack has a gap if r²SCAN gives it over 0.3 eV at its one k-point. The others are averaged in, and the mean is unsound if they are the majority.", "By our own rule, a cell is partly crystallised if its cations' strongest Bragg peak is over half a perfect crystal's. Glassy ones have 0.15 to 0.4 of it, and some lie between.", "The hybrid's gaps of these glasses can miss those of real films by about 2 eV either way. Silica's is 9.9 eV against a measured 8.9 (Afanas'ev and Stesmans, 2000)."], "this_stack": {"electron_barrier_ev": 2.486, "hole_barrier_ev": 2.35, "r2scan_gap_at_one_k_point_ev": 1.389}, "mean_of_all_stacks": {"electron_barrier_ev": 2.666, "hole_barrier_ev": 2.172, "percent_with_a_gap": 100.0}, "partly_crystallised": false, "strongest_bragg_peak_of_the_cations": 0.149, "mean_atom_of_the_channel_faces": {"bonds_to_insulator_anions": 1.938, "bonds_to_insulator_cations": 0.0, "bonds_along_the_face": 0.0, "share_with_under_four_bonds": 0.125}, "largest_force_left_ev_angstrom": 0.218, "quench_ps": 13.8, "structure_from_learned_potential": {"lattice_angstrom": [[11.782, 0.0, 0.0], [0.0, 11.782, 0.0], [0.0, 0.0, 37.197]], "sites_fractional": [["Ga", 0.982, 0.0011, 0.3938], ["In", 0.2724, 0.2868, 0.3941], ["Ga", 0.0467, 0.5674, 0.4009], ["In", 0.279, 0.7729, 0.3883], ["Ga", 0.4916, 0.9865, 0.3948], ["In", 0.6877, 0.2123, 0.4013], ["Ga", 0.4873, 0.5062, 0.3955], ["In", 0.7643, 0.7647, 0.4013], ["As", 0.1096, 0.3905, 0.3605], ["As", 0.3852, 0.1306, 0.358], ["As", 0.1166, 0.8873, 0.3563], ["As", 0.3914, 0.6287, 0.3515], ["As", 0.6107, 0.3742, 0.359], ["As", 0.8701, 0.1379, 0.3596], ["As", 0.6187, 0.8688, 0.3576], ["As", 0.8901, 0.6322, 0.3602], ["Ga", 0.9981, 0.2565, 0.3189], ["In", 0.2536, 0.0076, 0.3166], ["Ga", 0.0015, 0.7547, 0.3175], ["In", 0.2472, 0.4994, 0.3167], ["Ga", 0.5009, 0.2513, 0.3168], ["In", 0.7515, 0.0011, 0.3177], ["Ga", 0.5062, 0.7529, 0.3152], ["In", 0.7537, 0.4986, 0.3193], ["As", 0.1151, 0.125, 0.2771], ["As", 0.385, 0.375, 0.2771], ["As", 0.1151, 0.625, 0.2771], ["As", 0.385, 0.875, 0.2771], ["As", 0.6151, 0.125, 0.2771], ["As", 0.885, 0.375, 0.2771], ["As", 0.6151, 0.625, 0.2771], ["As", 0.885, 0.875, 0.2771], ["Ga", 0.0, 0.0, 0.2376], ["In", 0.25, 0.25, 0.2376], ["Ga", 0.0, 0.5, 0.2376], ["In", 0.25, 0.75, 0.2376], ["Ga", 0.5, 0.0, 0.2376], ["In", 0.75, 0.25, 0.2376], ["Ga", 0.5, 0.5, 0.2376], ["In", 0.75, 0.75, 0.2376], ["As", 0.1151, 0.375, 0.198], ["As", 0.385, 0.125, 0.198], ["As", 0.1151, 0.875, 0.198], ["As", 0.385, 0.625, 0.198], ["As", 0.6151, 0.375, 0.198], ["As", 0.885, 0.125, 0.198], ["As", 0.6151, 0.875, 0.198], ["As", 0.885, 0.625, 0.198], ["Ga", 0.0, 0.25, 0.1584], ["In", 0.25, 0.0, 0.1584], ["Ga", 0.0, 0.75, 0.1584], ["In", 0.25, 0.5, 0.1584], ["Ga", 0.5, 0.25, 0.1584], ["In", 0.75, 0.0, 0.1584], ["Ga", 0.5, 0.75, 0.1584], ["In", 0.75, 0.5, 0.1584], ["As", 0.1151, 0.125, 0.1188], ["As", 0.385, 0.375, 0.1188], ["As", 0.1151, 0.625, 0.1188], ["As", 0.385, 0.875, 0.1188], ["As", 0.6151, 0.125, 0.1188], ["As", 0.885, 0.375, 0.1188], ["As", 0.6151, 0.625, 0.1188], ["As", 0.885, 0.875, 0.1188], ["Ga", 0.0025, 0.9971, 0.08], ["In", 0.2524, 0.2502, 0.0785], ["Ga", 0.0031, 0.5014, 0.08], ["In", 0.2503, 0.7541, 0.0805], ["Ga", 0.496, 0.999, 0.0797], ["In", 0.7457, 0.2518, 0.0796], ["Ga", 0.5035, 0.4982, 0.0791], ["In", 0.7489, 0.7505, 0.0786], ["As", 0.1226, 0.3856, 0.0402], ["As", 0.3794, 0.1161, 0.0384], ["As", 0.1294, 0.888, 0.0404], ["As", 0.384, 0.6253, 0.0414], ["As", 0.6071, 0.3679, 0.0355], ["As", 0.886, 0.1267, 0.0425], ["As", 0.6159, 0.8821, 0.0391], ["As", 0.892, 0.6291, 0.0383], ["Ga", 0.9973, 0.2612, 0.0055], ["In", 0.2121, 0.0511, 0.994], ["Ga", 0.0391, 0.7395, 0.0038], ["In", 0.2423, 0.5212, 0.9983], ["Ga", 0.5044, 0.2102, 0.9961], ["In", 0.7412, 0.026, 0.0016], ["Ga", 0.4839, 0.7636, 0.0055], ["In", 0.7931, 0.4543, 0.0101], ["Ba", 0.0243, 0.9486, 0.6935], ["O", 0.4984, 0.171, 0.6277], ["O", 0.9815, 0.5316, 0.4442], ["O", 0.6645, 0.8164, 0.7008], ["Al", 0.178, 0.415, 0.873], ["Ba", 0.2649, 0.0874, 0.7361], ["O", 0.2428, 0.1381, 0.8454], ["O", 0.4685, 0.7055, 0.5893], ["O", 0.2621, 0.3393, 0.9051], ["O", 0.6195, 0.2617, 0.7037], ["O", 0.8395, 0.6179, 0.8515], ["O", 0.3487, 0.5012, 0.9559], ["Al", 0.5083, 0.5771, 0.8122], ["O", 0.0532, 0.1766, 0.5904], ["O", 0.0924, 0.1733, 0.9795], ["Ba", 0.0441, 0.0411, 0.5354], ["O", 0.2542, 0.4768, 0.695], ["O", 0.5224, 0.2553, 0.5571], ["Ba", 0.601, 0.0404, 0.6905], ["Ba", 0.9668, 0.3597, 0.5599], ["O", 0.0162, 0.3846, 0.7631], ["Al", 0.3757, 0.3739, 0.9338], ["Ba", 0.0018, 0.271, 0.4542], ["O", 0.9048, 0.7608, 0.687], ["Ba", 0.6956, 0.6334, 0.7462], ["O", 0.5556, 0.5877, 0.4305], ["Al", 0.3848, 0.614, 0.5638], ["O", 0.2224, 0.8552, 0.5379], ["O", 0.8685, 0.6123, 0.5046], ["O", 0.0186, 0.8401, 0.968], ["Al", 0.3037, 0.2542, 0.8224], ["Ba", 0.8712, 0.9516, 0.7832], ["O", 0.9814, 0.0436, 0.8347], ["O", 0.7623, 0.4014, 0.7502], ["Ba", 0.9656, 0.539, 0.9185], ["O", 0.3775, 0.9887, 0.584], ["Ba", 0.4611, 0.6221, 0.9067], ["Ba", 0.7283, 0.4947, 0.4567], ["O", 0.6615, 0.4973, 0.685], ["O", 0.6754, 0.3343, 0.6138], ["O", 0.8934, 0.3493, 0.9789], ["O", 0.0817, 0.0094, 0.7574], ["Ba", 0.8041, 0.0055, 0.4605], ["O", 0.5634, 0.7053, 0.796], ["Al", 0.3276, 0.9684, 0.539], ["O", 0.2291, 0.6359, 0.5736], ["Ba", 0.5014, 0.7704, 0.4723], ["Al", 0.9144, 0.8773, 0.938], ["O", 0.0563, 0.431, 0.5063], ["O", 0.4876, 0.4911, 0.7745], ["Ba", 0.1762, 0.9403, 0.8208], ["Al", 0.7189, 0.3718, 0.7046], ["Al", 0.4963, 0.384, 0.5341], ["O", 0.8901, 0.8836, 0.4124], ["Ba", 0.3272, 0.7482, 0.7528], ["O", 0.1334, 0.6218, 0.644], ["O", 0.3231, 0.2447, 0.7754], ["Ba", 0.2667, 0.4763, 0.4698], ["O", 0.7018, 0.7581, 0.5345], ["Ba", 0.0931, 0.1635, 0.9106], ["Al", 0.7139, 0.5587, 0.8716], ["O", 0.2172, 0.2598, 0.4454], ["O", 0.4513, 0.9446, 0.5137], ["O", 0.194, 0.6882, 0.8057], ["Al", 0.2193, 0.7092, 0.5299], ["Al", 0.8054, 0.7494, 0.5005], ["O", 0.9046, 0.8622, 0.5066], ["Ba", 0.6199, 0.8985, 0.9217], ["Ba", 0.2795, 0.2666, 0.5684], ["O", 0.878, 0.7538, 0.914], ["O", 0.4359, 0.2939, 0.8393], ["O", 0.8671, 0.351, 0.6907], ["Ba", 0.5223, 0.733, 0.6573], ["Ba", 0.578, 0.288, 0.779], ["Ba", 0.0709, 0.8321, 0.4564], ["O", 0.1236, 0.6825, 0.7187], ["O", 0.8076, 0.9799, 0.6692], ["O", 0.6786, 0.0819, 0.8059], ["O", 0.2532, 0.0191, 0.9419], ["Al", 0.9754, 0.6922, 0.7237], ["O", 0.2609, 0.1309, 0.6314], ["Ba", 0.0045, 0.5903, 0.8054], ["Ba", 0.5889, 0.9128, 0.5694], ["Ba", 0.1129, 0.3465, 0.6653], ["O", 0.9236, 0.7474, 0.7642], ["Ba", 0.858, 0.5634, 0.653], ["Al", 0.806, 0.7492, 0.8731], ["O", 0.7928, 0.1043, 0.88], ["Al", 0.6717, 0.1196, 0.8517], ["Al", 0.3935, 0.063, 0.6252], ["Al", 0.1152, 0.0927, 0.6246], ["O", 0.9756, 0.9715, 0.9071], ["O", 0.2905, 0.7874, 0.871], ["O", 0.3556, 0.6547, 0.5181], ["O", 0.39, 0.8867, 0.4184], ["Al", 0.8917, 0.9989, 0.869], ["O", 0.2064, 0.3694, 0.8284], ["O", 0.3798, 0.4122, 0.4138], ["O", 0.4116, 0.2562, 0.9602], ["O", 0.7337, 0.7632, 0.4578], ["O", 0.0371, 0.3653, 0.8804], ["O", 0.0151, 0.0473, 0.44], ["O", 0.6633, 0.7015, 0.8841], ["Al", 0.0041, 0.5614, 0.4913], ["O", 0.4475, 0.4807, 0.5677], ["O", 0.384, 0.3453, 0.5068], ["O", 0.4587, 0.7833, 0.9592], ["O", 0.6966, 0.108, 0.5834], ["O", 0.9168, 0.5562, 0.7207], ["O", 0.1107, 0.6648, 0.5017], ["O", 0.5899, 0.0737, 0.4239], ["O", 0.3273, 0.7104, 0.682], ["Al", 0.2595, 0.6614, 0.8472], ["Al", 0.2109, 0.6172, 0.6845], ["O", 0.9137, 0.1914, 0.5139], ["Al", 0.9058, 0.4145, 0.7344], ["O", 0.5644, 0.0341, 0.8726], ["O", 0.1633, 0.6624, 0.4168], ["O", 0.6501, 0.2674, 0.859], ["Al", 0.5397, 0.3655, 0.8628], ["O", 0.1748, 0.5666, 0.8745], ["Ba", 0.6662, 0.5748, 0.5682], ["O", 0.6289, 0.432, 0.5175], ["Ba", 0.3787, 0.1514, 0.4729], ["Ba", 0.0146, 0.2514, 0.8172], ["Ba", 0.2167, 0.8094, 0.9329], ["O", 0.1444, 0.4167, 0.6009], ["O", 0.3585, 0.9412, 0.7733], ["O", 0.816, 0.8791, 0.8518], ["O", 0.7531, 0.7606, 0.6291], ["O", 0.1249, 0.6355, 0.9786], ["O", 0.7563, 0.4782, 0.908], ["O", 0.6241, 0.1329, 0.9756], ["O", 0.3905, 0.5933, 0.8402], ["Ba", 0.5295, 0.9089, 0.8147], ["Ba", 0.8443, 0.1681, 0.6354], ["O", 0.7577, 0.2633, 0.4489], ["O", 0.0519, 0.1371, 0.6654], ["O", 0.4985, 0.3952, 0.9069], ["Al", 0.7806, 0.8319, 0.671], ["Al", 0.6015, 0.2168, 0.5952], ["Ba", 0.7324, 0.2737, 0.9245], ["Ba", 0.2617, 0.8206, 0.6203], ["Ba", 0.4984, 0.3805, 0.6572], ["Al", 0.1205, 0.5627, 0.601], ["O", 0.0829, 0.947, 0.6173], ["O", 0.4362, 0.9557, 0.6554], ["O", 0.2529, 0.0908, 0.5257], ["O", 0.6004, 0.498, 0.8452], ["Ba", 0.2693, 0.4528, 0.7648], ["O", 0.9767, 0.5904, 0.5896], ["Ba", 0.7075, 0.2198, 0.5156], ["Ba", 0.9235, 0.7956, 0.5835], ["Ba", 0.3896, 0.1297, 0.8977], ["O", 0.7922, 0.9359, 0.9579]]}, "structure_after_r2scan": {"lattice_angstrom": [[11.782, 0.0, 0.0], [0.0, 11.782, 0.0], [0.0, 0.0, 37.197]], "sites_fractional": [["Ga", 0.9668, 0.9765, 0.3941], ["In", 0.2841, 0.29, 0.3939], ["Ga", 0.0434, 0.5515, 0.3993], ["In", 0.2735, 0.7656, 0.3893], ["Ga", 0.4899, 0.9746, 0.394], ["In", 0.6872, 0.198, 0.4006], ["Ga", 0.4983, 0.5051, 0.3913], ["In", 0.732, 0.7316, 0.4024], ["As", 0.1122, 0.3833, 0.36], ["As", 0.387, 0.1267, 0.3578], ["As", 0.1126, 0.8792, 0.3564], ["As", 0.3889, 0.6271, 0.3508], ["As", 0.614, 0.3632, 0.3574], ["As", 0.8718, 0.1296, 0.36], ["As", 0.616, 0.8608, 0.3563], ["As", 0.8864, 0.6276, 0.3602], ["Ga", 0.9968, 0.2519, 0.3191], ["In", 0.25, 0.0047, 0.3176], ["Ga", 0.9976, 0.7499, 0.3178], ["In", 0.2453, 0.4976, 0.3167], ["Ga", 0.4991, 0.2473, 0.3163], ["In", 0.7491, 0.9971, 0.3183], ["Ga", 0.5024, 0.7512, 0.3145], ["In", 0.754, 0.4965, 0.3196], ["As", 0.1151, 0.125, 0.2771], ["As", 0.385, 0.375, 0.2771], ["As", 0.1151, 0.625, 0.2771], ["As", 0.385, 0.875, 0.2771], ["As", 0.6151, 0.125, 0.2771], ["As", 0.885, 0.375, 0.2771], ["As", 0.6151, 0.625, 0.2771], ["As", 0.885, 0.875, 0.2771], ["Ga", 0.0, 0.0, 0.2376], ["In", 0.25, 0.25, 0.2376], ["Ga", 0.0, 0.5, 0.2376], ["In", 0.25, 0.75, 0.2376], ["Ga", 0.5, 0.0, 0.2376], ["In", 0.75, 0.25, 0.2376], ["Ga", 0.5, 0.5, 0.2376], ["In", 0.75, 0.75, 0.2376], ["As", 0.1151, 0.375, 0.198], ["As", 0.385, 0.125, 0.198], ["As", 0.1151, 0.875, 0.198], ["As", 0.385, 0.625, 0.198], ["As", 0.6151, 0.375, 0.198], ["As", 0.885, 0.125, 0.198], ["As", 0.6151, 0.875, 0.198], ["As", 0.885, 0.625, 0.198], ["Ga", 0.0, 0.25, 0.1584], ["In", 0.25, 0.0, 0.1584], ["Ga", 0.0, 0.75, 0.1584], ["In", 0.25, 0.5, 0.1584], ["Ga", 0.5, 0.25, 0.1584], ["In", 0.75, 0.0, 0.1584], ["Ga", 0.5, 0.75, 0.1584], ["In", 0.75, 0.5, 0.1584], ["As", 0.1151, 0.125, 0.1188], ["As", 0.385, 0.375, 0.1188], ["As", 0.1151, 0.625, 0.1188], ["As", 0.385, 0.875, 0.1188], ["As", 0.6151, 0.125, 0.1188], ["As", 0.885, 0.375, 0.1188], ["As", 0.6151, 0.625, 0.1188], ["As", 0.885, 0.875, 0.1188], ["Ga", 0.0017, 0.9974, 0.0789], ["In", 0.252, 0.2501, 0.0786], ["Ga", 0.0024, 0.5007, 0.0795], ["In", 0.2474, 0.7568, 0.0793], ["Ga", 0.4967, 0.9984, 0.0792], ["In", 0.7458, 0.2515, 0.0791], ["Ga", 0.5031, 0.4984, 0.0792], ["In", 0.7484, 0.7511, 0.078], ["As", 0.1197, 0.3816, 0.0396], ["As", 0.3821, 0.1189, 0.0387], ["As", 0.1262, 0.8895, 0.0376], ["As", 0.3806, 0.6207, 0.0413], ["As", 0.6055, 0.3686, 0.0351], ["As", 0.884, 0.1266, 0.0408], ["As", 0.6155, 0.8822, 0.0369], ["As", 0.8895, 0.6263, 0.0379], ["Ga", 0.9976, 0.2578, 0.0029], ["In", 0.2195, 0.0578, 0.993], ["Ga", 0.0322, 0.7373, 0.0026], ["In", 0.2385, 0.517, 0.9977], ["Ga", 0.5033, 0.2182, 0.9949], ["In", 0.7362, 0.0322, 0.9984], ["Ga", 0.4819, 0.7568, 0.0055], ["In", 0.7916, 0.4511, 0.0083], ["Ba", 0.0158, 0.9173, 0.6877], ["O", 0.4646, 0.1519, 0.6223], ["O", 0.975, 0.5227, 0.4429], ["O", 0.6497, 0.7721, 0.7015], ["Al", 0.1539, 0.3826, 0.8713], ["Ba", 0.2665, 0.0567, 0.7299], ["O", 0.2677, 0.0915, 0.8495], ["O", 0.4516, 0.673, 0.5912], ["O", 0.2432, 0.321, 0.9046], ["O", 0.6212, 0.2229, 0.6995], ["O", 0.8318, 0.6032, 0.8501], ["O", 0.3289, 0.495, 0.9519], ["Al", 0.4883, 0.5466, 0.8093], ["O", 0.0755, 0.1405, 0.5828], ["O", 0.0901, 0.1674, 0.9766], ["Ba", 0.0414, 0.0051, 0.5311], ["O", 0.2317, 0.4423, 0.6978], ["O", 0.5137, 0.2237, 0.552], ["Ba", 0.5779, 0.9868, 0.7005], ["Ba", 0.9668, 0.3197, 0.5601], ["O", 0.0021, 0.3611, 0.7652], ["Al", 0.3561, 0.3632, 0.9323], ["Ba", 0.9964, 0.2392, 0.4537], ["O", 0.8939, 0.7314, 0.6853], ["Ba", 0.6818, 0.5992, 0.7472], ["O", 0.5957, 0.5947, 0.418], ["Al", 0.3719, 0.5815, 0.5645], ["O", 0.2164, 0.826, 0.5368], ["O", 0.8564, 0.5895, 0.5034], ["O", 0.0048, 0.8231, 0.9635], ["Al", 0.295, 0.2135, 0.8236], ["Ba", 0.8748, 0.9338, 0.7753], ["O", 0.9878, 0.0232, 0.827], ["O", 0.7508, 0.369, 0.7502], ["Ba", 0.9539, 0.5288, 0.9154], ["O", 0.3587, 0.9615, 0.5841], ["Ba", 0.4497, 0.6059, 0.9034], ["Ba", 0.7266, 0.4686, 0.4573], ["O", 0.6515, 0.4654, 0.6847], ["O", 0.6517, 0.3053, 0.6116], ["O", 0.8942, 0.3494, 0.9769], ["O", 0.0913, 0.9672, 0.75], ["Ba", 0.7881, 0.9771, 0.4605], ["O", 0.5366, 0.6777, 0.7931], ["Al", 0.321, 0.9385, 0.5383], ["O", 0.2157, 0.6061, 0.5738], ["Ba", 0.4952, 0.7488, 0.477], ["Al", 0.9057, 0.8739, 0.9339], ["O", 0.0363, 0.4013, 0.5037], ["O", 0.4741, 0.4594, 0.7716], ["Ba", 0.177, 0.9215, 0.8156], ["Al", 0.7108, 0.3408, 0.7044], ["Al", 0.4852, 0.357, 0.5322], ["O", 0.865, 0.8638, 0.4088], ["Ba", 0.3215, 0.7189, 0.752], ["O", 0.1178, 0.5853, 0.6446], ["O", 0.3125, 0.2038, 0.7761], ["Ba", 0.2532, 0.4545, 0.4706], ["O", 0.6761, 0.723, 0.5333], ["Ba", 0.1041, 0.1345, 0.9067], ["Al", 0.7017, 0.5438, 0.8681], ["O", 0.2169, 0.2484, 0.4424], ["O", 0.4489, 0.9129, 0.5155], ["O", 0.1807, 0.6887, 0.8074], ["Al", 0.2093, 0.6805, 0.53], ["Al", 0.7873, 0.7243, 0.5021], ["O", 0.8864, 0.8345, 0.5099], ["Ba", 0.6247, 0.8688, 0.9228], ["Ba", 0.2799, 0.2257, 0.5691], ["O", 0.8387, 0.7582, 0.9124], ["O", 0.4244, 0.2757, 0.8371], ["O", 0.8606, 0.3264, 0.691], ["Ba", 0.5138, 0.6769, 0.6588], ["Ba", 0.5574, 0.2555, 0.777], ["Ba", 0.0358, 0.7899, 0.4543], ["O", 0.1097, 0.6543, 0.7188], ["O", 0.7855, 0.9467, 0.6753], ["O", 0.6672, 0.0666, 0.8031], ["O", 0.2608, 0.0115, 0.9421], ["Al", 0.9619, 0.6673, 0.7231], ["O", 0.2406, 0.0759, 0.639], ["Ba", 0.9968, 0.5779, 0.8034], ["Ba", 0.5753, 0.8772, 0.5751], ["Ba", 0.1006, 0.3094, 0.6643], ["O", 0.9091, 0.7289, 0.7624], ["Ba", 0.8522, 0.5345, 0.6529], ["Al", 0.7921, 0.7381, 0.8682], ["O", 0.8085, 0.0975, 0.8692], ["Al", 0.6709, 0.0989, 0.8495], ["Al", 0.3784, 0.029, 0.6262], ["Al", 0.0985, 0.0565, 0.6208], ["O", 0.9768, 0.9491, 0.8999], ["O", 0.2867, 0.7377, 0.877], ["O", 0.3452, 0.6237, 0.5186], ["O", 0.389, 0.8763, 0.4179], ["Al", 0.8966, 0.9794, 0.8613], ["O", 0.1798, 0.3115, 0.83], ["O", 0.3915, 0.4188, 0.4145], ["O", 0.395, 0.2546, 0.9624], ["O", 0.7231, 0.7509, 0.4592], ["O", 0.0123, 0.3394, 0.8826], ["O", 0.0034, 0.0135, 0.441], ["O", 0.6487, 0.6878, 0.8765], ["Al", 0.9918, 0.5357, 0.4912], ["O", 0.4377, 0.4495, 0.5672], ["O", 0.3714, 0.3215, 0.5052], ["O", 0.4572, 0.7683, 0.9589], ["O", 0.6771, 0.0768, 0.5843], ["O", 0.9016, 0.5317, 0.7223], ["O", 0.1011, 0.6351, 0.5019], ["O", 0.587, 0.0624, 0.423], ["O", 0.3143, 0.6728, 0.6814], ["Al", 0.2428, 0.6326, 0.8465], ["Al", 0.1947, 0.583, 0.6855], ["O", 0.9068, 0.1598, 0.5124], ["Al", 0.8948, 0.3895, 0.7352], ["O", 0.5777, 0.0054, 0.873], ["O", 0.1601, 0.6474, 0.415], ["O", 0.6352, 0.2423, 0.861], ["Al", 0.5275, 0.3455, 0.8619], ["O", 0.1439, 0.5327, 0.8659], ["Ba", 0.655, 0.5416, 0.569], ["O", 0.6171, 0.4076, 0.5157], ["Ba", 0.3721, 0.1285, 0.4717], ["Ba", 0.9602, 0.2404, 0.8206], ["Ba", 0.2189, 0.801, 0.9363], ["O", 0.1389, 0.3839, 0.6006], ["O", 0.3833, 0.9167, 0.7627], ["O", 0.8174, 0.8616, 0.8441], ["O", 0.7381, 0.7321, 0.6291], ["O", 0.1237, 0.6345, 0.9792], ["O", 0.7456, 0.4638, 0.9044], ["O", 0.6219, 0.1435, 0.9729], ["O", 0.3656, 0.5554, 0.8353], ["Ba", 0.5314, 0.8841, 0.8136], ["Ba", 0.8015, 0.139, 0.6428], ["O", 0.7553, 0.2471, 0.4484], ["O", 0.0137, 0.1087, 0.6565], ["O", 0.4772, 0.3789, 0.9045], ["Al", 0.7645, 0.7985, 0.6718], ["Al", 0.5805, 0.1868, 0.5926], ["Ba", 0.758, 0.2557, 0.9201], ["Ba", 0.2531, 0.7881, 0.6207], ["Ba", 0.4896, 0.346, 0.6564], ["Al", 0.1092, 0.5288, 0.6011], ["O", 0.0644, 0.9105, 0.6138], ["O", 0.4394, 0.9231, 0.6534], ["O", 0.251, 0.0597, 0.5219], ["O", 0.5877, 0.477, 0.8427], ["Ba", 0.2501, 0.4112, 0.7669], ["O", 0.9653, 0.5534, 0.589], ["Ba", 0.7028, 0.1932, 0.5156], ["Ba", 0.9149, 0.7644, 0.5834], ["Ba", 0.4123, 0.1182, 0.9001], ["O", 0.7956, 0.9574, 0.9527]]}, "definitions": "The barrier for holes is the channel's valence edge less the insulator's, and that for electrons is the insulator's conduction edge less the channel's. By our own rule, the glass's valence edge passes over one filled level for every 20 anions, which in oxides usually puts it 0.2 to 0.7 eV under the highest, and with nitrogen can put it further. Its conduction edge passes over up to as many empty levels that are spread over fewer than ten atoms.", "run_times": ["r²SCAN and HSE06 on the channel's crystal in our DFT code (8 atoms): 279 s on 16 vCPUs (AMD EPYC).", "melt, quench and vibrations of the glass with PET-MAD, 6 runs (99 atoms): 1,309 to 2,111 s each on 4 vCPUs (AMD EPYC).", "r²SCAN relaxation of the glass in our DFT code, 6 runs (99 atoms): 98 to 584 s each on 16 vCPUs (AMD EPYC).", "levels of the glass in our DFT code, once with HSE06 and twice with dielectric-dependent PBE0, 6 runs (99 atoms): 202 to 371 s each on 16 vCPUs (AMD EPYC).", "melt and quench of the insulator on the channel with PET-MAD, 10 runs (243 atoms): 943 to 1,547 s each on 16 vCPUs (AMD EPYC).", "r²SCAN relaxation of the stack in our DFT code, 10 runs (243 atoms): 413 to 947 s each on 16 vCPUs (AMD EPYC, Intel Xeon)."]}